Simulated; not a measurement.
{"formula": "Sr4SbAsO", "space_group": "I4mm", "property": "point defect", "of": {"defect": "Te on Sb's site"}, "method": {"name": "r²SCAN+rVV10 supercell at one k-point, searched from several starting structures in PBEsol, relaxed in VASP, given its energies by single points in our DFT code, corrected for its size, and set against HSE06's band edges", "program": "VASP 6.6.1 for the supercells' structures, with our DFT code for their energies, our DFT code for the band edges and the permittivity, and pydefect 0.10.1 for the correction", "known_error": "Twenty donors' levels were 0.15 eV from measured ones on average, but the seven deeper than 0.1 eV were 0.4 off and the worst 1.4; formation energies were 0.5 eV off for Schottky and Frenkel pairs, nearly all in halides, and a like calculation of neutral oxygen vacancies was 0.8 eV off. All those tests but the oxygen vacancies' had VASP's energies for the supercells, and not our DFT code's. The cells weren't relaxed again in our DFT code, which would usually change the energies only slightly."}, "notes": ["Charges from +1 to −1 were calculated, in a supercell of 56 atoms whose images lie 9.7 Å apart. There, at one mean-value k-point, away from Γ, VASP relaxed ten defect structures with PBEsol, and then, with r²SCAN+rVV10, the best at each charge that the defect held. A relaxation stops, often at its first step in the second functional, once it is predicted to gain under 4 meV more in the first or 8 meV in the second, and that gain is counted. One that runs out of steps may have up to 50 meV left. The size correction (after Kumagai and Oba) uses a static permittivity of 14 to 21 by axis.", "Only the nearest neighbours are listed, so longer bonds may be left out.", "The remaining notes are on the crystal's structure and ground state.", "The gap in r²SCAN+rVV10 is typically 20 to 30% too narrow, by our tests.", "With spin–orbit coupling a gap in r²SCAN+rVV10 is usually too narrow, so it needn't be nearer the real one than the gap without."], "caution": "Some of these results are doubtful; see the notes after them.", "values": {"host_band_gap_eV": 1.74, "stable_charges": [1, 0], "further_charges_may_be_stable": true, "transition_levels": [{"charges": "+1/0", "above_valence_band_eV": 1.73, "below_conduction_band_eV": 0.01, "kind": "shallow donor"}], "formation_energy_with_fermi_level_at_valence_band_top_eV": {"+1": -1.22, "0": 0.51}, "formation_energy_with_fermi_level_in_mid_gap_eV": -0.35, "growth_for_these_energies": {"favours_the_defect": "most", "chemical_potentials_from_elements_at_0_K_eV": {"Te": -4.08, "Sb": -3.42}, "in_equilibrium_with": ["elemental Sr", "solid Sr₄As₂O from the Materials Project", "solid SrO from the Materials Project", "solid SrTe from the Materials Project"]}}, "structure": {"cell": {"a": 4.871, "c": 17.063}, "sites": [["Sr", "2a", 0, 0, 0], ["Sr", "2a", 0, 0, 0.3498], ["Sr", "4b", 0, 0.5, 0.1608], ["Sb", "2a", 0, 0, 0.8039], ["As", "2a", 0, 0, 0.5317], ["O", "2a", 0, 0, 0.1465]], "relaxed_in": "r²SCAN+rVV10", "starting_structure": "a calculated one, made by putting other elements into a structure from the Materials Project or the Crystallography Open Database and relaxing it with the learned potential PET-OMat"}, "ground_state": {"method": "r²SCAN+rVV10", "program": "our DFT code", "energy_above_hull_meV_per_atom": 0, "magnetic_order": "none"}, "notes_on_the_results": {"notes": ["Aligned by the mean electrostatic potential, HSE06's valence-band top lies 0.21 eV below r²SCAN+rVV10's, and its conduction-band bottom 0.09 eV above r²SCAN+rVV10's, whose gap is 1.44 eV with the supercell's settings. These values leave out spin–orbit coupling, which narrows the ground state's gap by 0.13 eV. Unless it is said below, a deep level stays put while those edges move, so its depth changes by that edge's shift.", "The formation energies and levels are from single points in our DFT code with r²SCAN+rVV10, at the same k-point, on the structures that VASP relaxed: the perfect cell's and the defect's at charges of +1, 0 and −1. The elements' energies are our DFT code's too, as the chemical potentials are. The structures, the spins, the orbitals that decide which states count and the band masses are VASP's. So are r²SCAN's own gap and band edges above.", "The level (+1/0) is shallow: no deeper state of its electron was found by a search that began in PBEsol, and a hydrogen-like model with a calculated band mass of 0.28 free-electron masses binds it by roughly 0.011 eV.", "At a charge of +1, it has 9 Sr at 3.38 to 3.60 Å, where Sb had 9 Sr at 3.35 to 3.53 Å.", "At a charge of −1 the extra electrons spread widely from each of the search's usual starting structures that settled in PBEsol, whose conduction band lies too low. So four distorted starting structures were relaxed again at a k-point where that band lies 0.29 eV higher. None gave a settled structure with those electrons localised in the gap. A DX centre isn't ruled out.", "With the Fermi level at the valence-band top, the formation energy is 3.33 eV at a charge of −1. By these runs that charge is never stable, and in a larger cell the defect may not keep it.", "O₂ is taken as no richer than at 1000 K and 1 bar, and all else is at 0 K. With the Fermi level less than 1.22 eV above the valence-band top its energy is below zero, so it would form until it had pushed the Fermi level back."]}, "run_times": {"this_property": ["Our DFT code, r²SCAN single point, 2 runs (7 atoms): 9 s (75 k-points) and 14 s (243 k-points) on 4 vCPUs (AMD EPYC).", "Our DFT code, r²SCAN single point with band energies, 6 runs (7 atoms, 75 k-points): from 7 s (bands at 6 k-points) to 19 s (bands at 50 k-points) on 4 vCPUs (AMD EPYC), summing to 62 s.", "Our DFT code, HSE06 single point (7 atoms, 72 k-points): 33 s on 16 vCPUs (AMD EPYC).", "Our DFT code, r²SCAN single point with band energies (7 atoms, 147 k-points, bands at 4 k-points): 13 s on 4 vCPUs (Intel Xeon).", "Our DFT code, r²SCAN DFPT Γ-point phonons, permittivity and Born charges with their ground state (7 atoms, 72 k-points, 576-point k-mesh for the density and further k-points of its own for the field's response): 1.9 min on 16 vCPUs (Intel Xeon).", "pydefect, finite-size charge corrections, 10 runs: 2 to 3 s each on 4 vCPUs, summing to 23 s.", "Our DFT code, r²SCAN+rVV10 single point, 4 runs (56 atoms, 1 k-point): from 36 s (charged cell) to 73 s (spin-polarised) on 4 vCPUs (Intel Xeon), summing to 3.1 min.", "Our DFT code, r²SCAN+rVV10 single point with band energies (7 atoms, 147 k-points, bands at 4 k-points): 13 s on 4 vCPUs (Intel Xeon).", "Its runs, timed or not, include those on the perfect crystal, and any on an element, but not those behind its hull of competing phases."]}}